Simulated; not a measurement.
{"formula": "Ag2MgF4", "space_group": "Cmmm", "property": "orbital make-up of the electronic states", "method": {"name": "r²SCAN, with Löwdin's projections of the states", "program": "our DFT code", "known_error": "In our tests on 61 crystals, our DFT code and VASP agreed within 0.05 eV on a centre and 1 point on a share nine times in ten, but another choice of orbitals often changes a share by 10 to 60% of itself, and typically moves a centre by 0.1 eV, or by 0.3 for an early metal's d and 0.7 for a metal's p."}, "notes": ["Our DFT code projects the states on free atoms' orbitals, made orthogonal by Löwdin's method, and our own script averages over energy, so counts and shares are approximate.", "A shell's centre is the mean energy of the middle 80% of its filled states, over all its element's atoms, and its marks are the means around their 10% and 90% points. Its count includes its share of the bonds, so a formally empty shell has one too.", "What a shell has below the lowest energy that is counted, as in the 2s bands of N, O and F, is left out, so its count can be short.", "Energies are from the valence-band top, and states are counted down to −12 eV. A shell may have gaps between its marks, so its centre is a mean and needn't be a level. Weight in a distant band can pull a mark far out, and the centre too.", "The shares of the highest filled and the lowest empty state are means over any states that are degenerate with them. Those within 0.3 eV can differ, since a flatter band nearby can outweigh that state.", "The remaining notes are on the crystal's structure and ground state.", "r²SCAN puts Cu's and Ag's filled d levels too high, so such a compound's gap is typically 1 to 2 eV too narrow, and can close."], "caution": "Some of these results are doubtful; see the notes after them.", "structure": {"cell": {"a": 7.576, "b": 9.608, "c": 3.04}, "sites": [["Ag", "4e", 0.25, 0.25, 0], ["Mg", "2c", 0.5, 0, 0.5], ["F", "4g", 0.3277, 0, 0], ["F", "4j", 0, 0.2948, 0.5]], "relaxed_in": "r²SCAN", "starting_structure": "a calculated one, made by putting other elements into a structure from the Materials Project or the Crystallography Open Database and relaxing it with the learned potential PET-OMat"}, "values": {"filled_shells": {"Ag 4d": {"electrons_per_atom": 9.9, "centre_eV": -1.33, "lower_mark_eV": -3.1, "upper_mark_eV": -0.5}, "F 2p": {"electrons_per_atom": 5.8, "centre_eV": -4.18, "lower_mark_eV": -5.3, "upper_mark_eV": -2.5}}, "shares_within_0.3_eV_of_the_valence_band_top_percent": {"Ag 4d": 71, "F 2p": 28, "the rest": 1}, "shares_within_0.3_eV_of_the_conduction_band_bottom_percent": {"Ag 4d": 3, "F 2p": 3, "the rest": 95}, "shares_of_the_highest_filled_state_percent": {"Ag 4d": 67, "F 2p": 32}, "shares_of_the_lowest_empty_state_percent": {"Ag 4d": 3, "the rest": 97}}, "ground_state": {"method": "r²SCAN", "program": "our DFT code", "energy_above_hull_meV_per_atom": 67, "magnetic_order": "none"}, "notes_on_the_results": {"notes": ["The rest of the states lies in shells that aren't named, such as most elements' outer s, or in no orbital, as between the atoms. At the conduction-band bottom it is so large that the named shells are a poor description. Most metals' empty p shells aren't projected on, so their neighbours' counts and shares take in part of that weight.", "The remaining notes are on the crystal's structure and ground state.", "Another structure of this formula, one from Alexandria in space group I4/mmm, lies 30 meV per atom below the crystal."]}, "run_times": {"this_property": ["Our DFT code, r²SCAN single point with density of states (7 atoms, 200 k-points, 1,800-point k-mesh for the density of states): 11 s on 16 vCPUs (AMD EPYC)."]}}